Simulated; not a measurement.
{"formula": "La6IrSb2", "space_group": "P-62m", "property": "Bader charges", "method": {"name": "r²SCAN+rVV10, with Bader's analysis of the density", "program": "our DFT code", "known_error": "In our tests on over 100 crystals, our DFT code's and VASP's mean charges of an element differed by 0.01 e in the median, and by about 0.3 e at most, in perchlorates, where our DFT code's match a calculation with all the electrons."}, "notes": ["Sites are numbered by element in the order of the structure's list, and are given only where an element's atoms differ by 0.05 e or more.", "A range is over the atoms of one site, which the magnetic order or its distortion makes unlike.", "A Bader charge is not an oxidation state: in a salt it's usually smaller, and in an alloy it also counts how the atoms share the space.", "Our own script averages the atoms' charges, and gives any maximum of the density on a bond between two like atoms of a non-metal or metalloid to those atoms.", "Electrons between the atoms, as in an electride, count as an atom's unless the density has a maximum there.", "The values leave out spin–orbit coupling.", "The remaining notes are on the crystal's structure and ground state.", "r²SCAN+rVV10 can give a metal moments that are too large, or that the real one lacks, and can choose the wrong order."], "caution": "The crystal's structure or ground state is in some doubt; see the notes after the results.", "values": {"mean_charges_e": {"La": 0.98, "Ir": -2.31, "Sb": -1.79}, "charges_of_unlike_sites_e": {"La1": 1.04, "La2": {"from": 0.91, "to": 0.96}}, "mean_basin_volumes_Å3": {"La": 27.5, "Ir": 33.4, "Sb": 40.2}}, "structure": {"cell": {"a": 8.723, "c": 4.234}, "sites": [["La", "3f", 0.4086, 0, 0], ["La", "3g", 0.7616, 0, 0.5], ["Ir", "1a", 0, 0, 0], ["Sb", "2d", "1/3", "2/3", 0.5]], "relaxed_in": "r²SCAN+rVV10", "starting_structure": "a calculated one from the Alexandria database"}, "ground_state": {"method": "r²SCAN+rVV10", "program": "our DFT code", "energy_above_hull_meV_per_atom": 53, "magnetic_order": "ferromagnetic", "kind_of_order_is_decided_in_this_method": false}, "notes_on_the_results": {"notes": ["The remaining notes are on the crystal's structure and ground state.", "The magnetic order is undecided, since the lowest states are too close to rank with confidence.", "In its magnetic order, a distortion strains the crystal by up to 0.6% and shifts atoms by up to 0.05 Å, which is averaged out in the structure that is given."]}, "run_times": {"this_property": ["Our DFT code, r²SCAN+rVV10 single point with Bader charges, 2 runs (9 atoms, 432 k-points, spin-polarised): 2.0 to 4.3 min each on 16 vCPUs (AMD EPYC)."]}}